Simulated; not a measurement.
{"formula": "La5Si3", "space_group": "P6_3/mcm", "property": "electric field gradients and quadrupole couplings", "method": {"name": "r²SCAN", "program": "dft", "known_error": "In our tests on 74 crystals, none a known magnet or with a U, 83 quadrupole couplings lay typically 10% from the measured ones, but small ones can be far off, and in four salts with nearly degenerate d orbitals Fe's Mössbauer splittings were mostly 1.6 to 3 times too large."}, "notes": ["The gradients are for atoms at rest. Vzz is the tensor's principal value of largest size. A coupling is the size of eQVzz/h, for the isotope's tabulated quadrupole moment Q (Stone, IAEA, INDC(NDS)-0833, 2021). A site's number counts its element's sites in the structure's order.", "The gradients are those of the magnetic state, whose order, uneven filling of the orbitals or slight distortion can give a site a gradient or an asymmetry that the structure's symmetry forbids. Where it makes a site's atoms differ, the largest is given. An NQR line leaves out the hyperfine field of that order, which would split it.", "The remaining notes are on the crystal's structure and ground state.", "A real form can lie above another if it is made at high pressure or temperature. DFT can also misrank two forms, as r²SCAN puts rutile above anatase, and hcp Co above bcc.", "r²SCAN can give a metal moments that are too large, or that the real one lacks, and can choose the wrong order."], "caution": "Some of these results are doubtful; see the notes after them.", "values": {"sites": {"La1": {"Vzz_1e21_V_per_m2": 7.07, "asymmetry": 0.0, "Vzz_axis": "along c (towards a neighbouring La)", "isotope": "139La", "quadrupole_coupling_size_MHz": 35.2, "highest_NQR_line_MHz": 7.55}, "La2": {"Vzz_1e21_V_per_m2": -12.7, "asymmetry": 0.25, "Vzz_axis": "at right angles to c (towards a neighbouring Si)", "isotope": "139La", "quadrupole_coupling_size_MHz": 63.1, "highest_NQR_line_MHz": 13.4}, "Si": {"Vzz_1e21_V_per_m2": 2.56, "asymmetry": 0.24}}}, "structure": {"cell": {"a": 9.05, "c": 6.808}, "sites": [["La", "4d", "1/3", "2/3", 0], ["La", "6g", 0.2611, 0, 0.25], ["Si", "6g", 0.6147, 0, 0.25]], "relaxed_in": "r²SCAN", "starting_structure": "a calculated one from the Materials Project"}, "ground_state": {"method": "r²SCAN", "program": "dft", "energy_above_hull_meV_per_atom": 31, "magnetic_order": "ferromagnetic", "kind_of_order_is_decided_in_this_method": false}, "notes_on_the_results": {"notes": ["At Si, a coarser mesh of k-points may change the gradient by up to a quarter, or by 0.04 × 10²¹ V/m² where it is small.", "The remaining notes are on the crystal's structure and ground state.", "The crystal lies 31 meV per atom above another structure of this formula, a measured one (COD 1531377) in space group I4/mcm.", "The magnetic order is undecided, since the lowest states are too close to rank with confidence."]}, "run_times": {"this_property": ["r²SCAN single point with electric field gradients, 2 runs (16 atoms, spin-polarised): 53 s (288 k-points) and 56 s (490 k-points) on 16 vCPUs (AMD EPYC)."]}}